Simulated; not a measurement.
{"formula": "Ga2AsP", "space_group": "P-4m2", "property": "point defect", "of": {"defect": "As vacancy"}, "method": {"name": "r²SCAN supercell at one k-point, searched from several starting structures in PBEsol, corrected for its size, and set against HSE06's band edges", "program": "VASP 6.6.1, with our DFT code for the band edges and the permittivity, and pydefect 0.10.1 for the correction", "known_error": "Seven anion vacancies' levels were 0.6 eV from measured ones on average; formation energies were 0.5 eV off for Schottky and Frenkel pairs, nearly all in halides, and a like calculation of neutral oxygen vacancies was 0.8 eV off."}, "notes": ["The remaining notes are on the crystal's structure and ground state.", "The gap in r²SCAN is typically 20 to 30% too narrow, by our tests."], "caution": "Some of these results are doubtful; see the notes after them.", "values": {"host_band_gap_eV": 1.89, "stable_charges": [1, -1, -2, -3], "transition_levels": [{"charges": "+1/-1", "above_valence_band_eV": 0.7, "below_conduction_band_eV": 1.2}, {"charges": "-1/-2", "above_valence_band_eV": 1.81, "below_conduction_band_eV": 0.08}, {"charges": "-2/-3", "above_valence_band_eV": 1.85, "below_conduction_band_eV": 0.05}], "formation_energy_with_fermi_level_at_valence_band_top_eV": {"+3": 1.99, "+2": 1.99, "+1": 1.8, "0": 2.67, "-1": 3.2, "-2": 5.01, "-3": 6.86}, "formation_energy_with_fermi_level_in_mid_gap_eV": 2.25, "growth_for_these_energies": {"favours_the_defect": "most", "chemical_potentials_from_elements_at_0_K_eV": {"As": -0.91}, "in_equilibrium_with": ["the phases into which the crystal would decompose, in its place", "elemental Ga", "solid GaP from the Materials Project"]}, "opposite_growth": {"chemical_potentials_from_elements_at_0_K_eV": {"As": 0.0}, "in_equilibrium_with": ["the phases into which the crystal would decompose, in its place", "elemental As"], "adds_to_formation_energy_eV": 0.91}, "unpaired_electrons": {"+1": 0, "-1": 0, "-2": 1, "-3": 0}, "capture_of_a_carrier": {"charge_before": 1, "captures": "electron", "zero_phonon_line_eV": 1.03, "relaxation_energy_eV": 0.38, "mean_phonon_energy_meV": 15, "huang_rhys_factor": 26.4, "classical_barrier_to_nonradiative_capture_eV": 0.27, "emission_peak_if_radiative_eV": 0.65, "emission_width_at_300_K_eV": 0.34}}, "structure": {"cell": {"a": 3.929, "c": 5.559}, "sites": [["Ga", "2g", 0, 0.5, 0.2585], ["As", "1a", 0, 0, 0], ["P", "1c", 0.5, 0.5, 0.5]], "relaxed_in": "r²SCAN", "starting_structure": "an ordered model of a disordered alloy, made by putting other elements into a structure from the Materials Project or the Crystallography Open Database and relaxing it with the learned potential PET-OMat"}, "ground_state": {"method": "r²SCAN", "program": "our DFT code", "energy_above_hull_meV_per_atom": 8, "magnetic_order": "none"}, "notes_on_the_results": {"notes": ["Charges from +3 to −3 were calculated, in a supercell of 48 atoms whose images lie 10.4 Å apart. There, at one mean-value k-point, away from Γ, VASP relaxed 19 defect structures with PBEsol, and then, with r²SCAN, the best at each charge that the defect held. A relaxation stops, often at its first step in the second functional, once it is predicted to gain under 4 meV more in the first or 8 meV in the second, and that gain is counted. One that runs out of steps may have up to 50 meV left. The size correction (after Kumagai and Oba) uses a static permittivity of 12.3.", "Aligned by the mean electrostatic potential, HSE06's valence-band top lies 0.20 eV below r²SCAN's, and its conduction-band bottom 0.14 eV above r²SCAN's, whose gap is 1.55 eV with the supercell's settings. Unless it is said below, a deep level stays put while those edges move, so its depth changes by that edge's shift.", "The level (+1/−1) takes more than one electron at once (negative U), and there the charge 0 lies 0.16 eV higher.", "At a charge of +1, its 4 nearest Ga (at first 2.43 Å away) move by up to 0.4 Å outwards and 0.4 Å inwards. At a charge of −1, its 4 nearest Ga (at first 2.43 Å away) move about 0.35 Å inwards. At a charge of −2, with one unpaired electron and 44% of the atoms' spin on two Ga, its 4 nearest Ga (at first 2.43 Å away) move about 0.45 Å inwards. At a charge of −3, its 4 nearest Ga (at first 2.43 Å away) move about 0.55 Å inwards.", "At a charge of +3 it or the atoms near it can rearrange, but the best such structure that was found misses being stable by 0.18 eV where it comes nearest: its 4 nearest Ga (at first 2.43 Å away) move about 0.45 Å outwards.", "These energies put the crystal 8 meV per atom above its competing phases of other formulas, which is within the functional's error, so it is taken as level with them, which narrows the chemical potentials' range or fixes them.", "At a charge of +1 the defect can capture an electron from the conduction-band bottom, which frees 1.03 eV. The atoms then move, by 10.1 amu^½ Å in mass-weighted distance, and give 0.38 eV to phonons, so the emission peaks at 0.65 eV. Of that relaxation, 0.03 eV is the correction for the cell's size, mostly for the ions' polarisation beyond it. The motion and its forces are only those within the cell. By the forces that set off that motion, the phonons' mean energy is 15 meV, and so the Huang–Rhys factor is 26. That makes the band 0.18 eV wide at half its height in the cold, and 0.34 eV at 300 K. The two states' parabolas cross 0.27 eV up, which is the classical barrier to capture without light. Any error in HSE06's gap passes into these energies. This capture is at the level (+1/0), 0.86 eV above the valence-band top and 1.03 eV below the conduction-band bottom. That isn't among the levels above, since the state at a charge of 0 misses being stable by 0.16 eV where it comes nearest. In that state, with one unpaired electron and 49% of the atoms' spin on four Ga, its 4 nearest Ga (at first 2.43 Å away) move about 0.25 Å inwards. Stiff modes rule the phonons' mean energy, so the Huang–Rhys factor is a lower bound. In our tests in GaN, this method's emission peaks were 0.15 to 0.9 eV too low.", "That near the conduction-band bottom, and at so high a charge, (−1/−2) and (−2/−3) may not lie in the gap at all, given the error of the correction for the cell's size.", "The size correction reaches 1.8 eV, so the energy at a charge of −3 is less sure. The level (−1/−2) lies inside r²SCAN's own conduction band, and would leave the gap if it moved with that edge to HSE06's. The level (−2/−3) lies inside r²SCAN's own conduction band, and would leave the gap if it moved with that edge to HSE06's. The charge −2 is stable by only 0.02 eV, which is within this method's error, so it may not be stable at all.", "Another form of this crystal is 4 meV per atom lower, so this one may be unstable to a distortion that this supercell can't hold."]}, "run_times": {"this_property": ["Our DFT code, r²SCAN single point (4 atoms, 96 k-points): 5 s on 4 vCPUs (AMD EPYC).", "Our DFT code, HSE06 single point with band energies (4 atoms, 108 k-points, bands at 1 k-point): 13 s on 16 vCPUs (AMD EPYC).", "Our DFT code, r²SCAN single point with band energies (4 atoms, 216 k-points, bands at 4 k-points): 7 s on 4 vCPUs (AMD EPYC).", "Our DFT code, r²SCAN DFPT Γ-point phonons, permittivity and Born charges with their ground state (4 atoms, 245 k-points, 1,183-point k-mesh for the density and further k-points of its own for the field's response): 41 s on 4 vCPUs (AMD EPYC).", "pydefect, finite-size charge corrections, 23 runs: 2 to 3 s each on 4 vCPUs (Intel Xeon), summing to 48 s.", "Its runs, timed or not, include those on the perfect crystal, and any on an element, but not those behind its hull of competing phases."]}}